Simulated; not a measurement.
{"formula": "CoAuO2", "space_group": "P6_3/mmc", "property": "effective masses", "method": {"name": "r²SCAN+U without spin–orbit coupling or phonons, as the bare bands' conductivity masses, averaged over each edge's carriers at 300 K", "program": "The DFT code and BoltzTraP2 26.3.1", "known_error": "We have no test on the edges of a gap that may lie between d levels, whose masses depend strongly on the functional and the U."}, "notes": ["A carrier's mass is the harmonic mean over directions.", "The distance to the next band is the least at one k-point, among the states within 0.1 eV of the edge.", "Spin–orbit coupling on its heavy atoms can change the masses markedly.", "Coordinates of k are in the reciprocal axes of the conventional cell.", "The remaining notes are on the crystal's structure and ground state.", "In a compound of low-spin Fe, Co or Ni without moments, the gap in r²SCAN+U can be too wide as well as too narrow.", "With spin–orbit coupling a gap in r²SCAN+U is usually too narrow, so it needn't be nearer the real one than the gap without."], "caution": "Some of these results are doubtful; see the notes after them.", "values": {"electron_mass_mₑ": 0.8, "electron_masses_by_direction_mₑ": {"in the ab plane": 0.89, "along c": 0.66}, "electron_density_of_states_mass_mₑ": 2.7, "effective_density_of_conduction_states_at_300_K_per_cm3": 1.1e+20, "conduction_bottom_at": "near k = (0.34, 0, 0)", "distance_to_the_next_conduction_band_eV": 0.65, "hole_mass_mₑ": 0.68, "hole_masses_by_direction_mₑ": {"in the ab plane": 0.48, "along c": 3.9}, "hole_density_of_states_mass_mₑ": 3.0, "effective_density_of_valence_states_at_300_K_per_cm3": 1.3e+20, "valence_top_at": "M", "distance_to_the_next_valence_band_eV": 0.0}, "structure": {"cell": {"a": 2.89, "c": 12.145}, "sites": [["Co", "2a", 0, 0, 0], ["Au", "2c", "1/3", "2/3", 0.25], ["O", "4f", "1/3", "2/3", 0.0783]], "relaxed_in": "r²SCAN+U (U = 2.3 eV on Co)", "starting_structure": "a calculated one from the Materials Project"}, "ground_state": {"method": "r²SCAN+U", "program": "dft", "energy_above_hull_meV_per_atom": 0, "magnetic_order": "none"}, "notes_on_the_results": {"notes": ["The gap of these bands, 0.70 eV, is well under HSE06's with spin–orbit coupling, 1.28, but HSE06 can overstate the gaps of such compounds, so either may be the nearer."]}, "run_times": {"this_property": ["r²SCAN+U single point with band energies, 5 runs (8 atoms, 507 k-points): from 7 s (bands at 1 k-point) to 17 s (bands at 247 k-points) on 4 vCPUs (AMD EPYC), summing to 63 s.", "r²SCAN+U single point with band energies, 2 runs (8 atoms, 507 k-points, bands at 320 k-points): 9 to 10 s each on 16 vCPUs (AMD EPYC).", "BoltzTraP2, band interpolation and Boltzmann transport (8 atoms, 3 bands, 529 irreducible k-points): 80 s on 4 vCPUs (AMD EPYC).", "Together these used 15 vCPU-minutes."]}}